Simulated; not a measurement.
{"formula": "AgHg3SbO6", "space_group": "R-3c", "property": "effective masses", "method": {"name": "r²SCAN without spin–orbit coupling or phonons, as the bare bands' conductivity masses, averaged over each edge's carriers at 300 K", "program": "The DFT code and BoltzTraP2 26.3.1"}, "notes": ["A carrier's mass is the harmonic mean over directions.", "The distance to the next band is the least at one k-point, among the states within 0.1 eV of the edge.", "The remaining notes are on the crystal's structure and ground state.", "r²SCAN puts Cu's and Ag's filled d levels too high, so such a compound's gap is typically 0.8 to 1.5 eV too narrow, and can close."], "caution": "Some of these results are doubtful; see the notes after them.", "values": {"electron_mass_mₑ": 0.7, "electron_masses_by_direction_mₑ": {"in the ab plane": 0.61, "along c": 0.98}, "electron_density_of_states_mass_mₑ": 0.72, "effective_density_of_conduction_states_at_300_K_per_cm3": 1.5e+19, "conduction_bottom_at": "Γ", "distance_to_the_next_conduction_band_eV": 2.31, "hole_mass_mₑ": 2.6, "hole_masses_by_direction_mₑ": {"in the ab plane": 6.8, "along c": 1.1}, "hole_density_of_states_mass_mₑ": 5.3, "effective_density_of_valence_states_at_300_K_per_cm3": 3.1e+20, "valence_top_at": "Γ", "distance_to_the_next_valence_band_eV": 0.0}, "structure": {"cell": {"a": 9.655, "c": 12.609}, "sites": [["Ag", "6a", 0, 0, 0.25], ["Hg", "18e", 0.3427, 0, 0.25], ["Sb", "6b", 0, 0, 0], ["O", "36f", 0.0914, 0.193, 0.4062]], "relaxed_in": "r²SCAN", "starting_structure": "a measured one from the Crystallography Open Database"}, "ground_state": {"method": "r²SCAN", "program": "dft", "energy_above_hull_meV_per_atom": 16, "magnetic_order": "none"}, "notes_on_the_results": {"notes": ["Two bands meet at the valence top, to within 5 meV.", "The gap of these bands, 1.18 eV, is well under HSE06's with spin–orbit coupling, 2.14, so their edges may be other states than the real ones, or have other shapes."], "on_the_method": {"known_error": "These bands' gap is far from HSE06's, which our tests don't cover, and a light band's mass can then be off by a factor of two or more."}}, "run_times": {"this_property": ["r²SCAN single point with band energies, 5 runs (22 atoms, 32 k-points): from 8 s (bands at 26 k-points) to 48 s (bands at 320 k-points) on 16 vCPUs (AMD EPYC), summing to 2.3 min.", "r²SCAN single point with band energies (22 atoms, 32 k-points, bands at 1 k-point): 14 s on 4 vCPUs (AMD EPYC).", "BoltzTraP2, band interpolation and Boltzmann transport (22 atoms, 5 bands, 415 irreducible k-points): 5 s on 4 vCPUs (Intel Xeon).", "Together these used 38 vCPU-minutes."]}}